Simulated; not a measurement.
{"material": "amorphous SiO₂/largely crystalline HfO₂ with an oxide layer of 50% Al and 50% Bi", "family": "dipole layers between amorphous silica and largely crystalline hafnia", "design": {"dopant": "Bi", "codopant": "Al", "share": 50}, "added_cations_1e14_per_cm2": {"Al": 3.63, "Bi": 3.63}, "method": "Learned potentials made this structure. NEP89 quenched the two films, and PET-MAD relaxed them, and then, with every mass set to 25 u, melted the middle of the stack at 5000 K, held it at 3200 K for 4.5 ps, cooled it to 1400 K in 9 ps and then to 100 K, and relaxed it. r²SCAN at 500 eV (PAW, Γ point, dipole correction) then relaxed it for up to 12 steps, towards 0.12 eV/Å. Atoms tagged 0 stayed where the potentials put them, and those tagged 2 moved as one body. The undoped stacks' and crystalline oxides' values were calculated beforehand in the DFT code, with the same PAW files. A threshold shift is the vacuum step of a blank, which is the same stack with a layer of HfO₂, less this stack's.", "check_against_measurements": "This method missed its check: for six elements, differences between mean shifts were 0.32 V off, where 0.25 was allowed and predicting no change gives 0.44. That supports a large change's direction, and not its size. The other quantities are unchecked. Measured with Al alone, in other stacks: +40 mV for each 10¹⁴/cm² (Suarez-Segovia et al., IEEE Electron Device Letters), and +0.12 V for 0.56 nm of its oxide (Zheng et al., IEEE Transactions on Electron Devices, 2022). No measured shift was compared for Bi.", "limits": "There is no silicon channel, gate metal or fixed charge, and the layer was put at the interface by hand. The potentials have no explicit long-range electrostatics. PET-MAD's energies favour large dipoles more than r²SCAN's do, so it probably exaggerates differences between layers. The slab's free faces can set its gap. The melt's height is fixed by an assumed volume for each oxide, which the added thickness mostly repeats.", "note": "This is one small glass. Its step scatters from glass to glass by 0.6 to 1.2 V, depending on the layer, so only the mean of many is a prediction. A state's shares are as the DFT code divides it among the atoms, and another division would give other shares.", "zero_of_the_shifts": "The blank only adds HfO₂ to HfO₂, which should shift nothing, yet its vacuum step lies 0.26 ± 0.05 V from that of the stack with no layer, for an unknown cause. So the zero of these shifts is unsure by about that much, and those from the blank were mostly more negative than the measured ones.", "threshold_shift_of_all_cells_V": {"mean": -0.333, "standard_error": 0.073, "cells": 126, "mean_from_the_stack_with_no_layer": -0.07}, "r2SCAN": {"vacuum_step_hafnia_less_silica_eV": -0.622, "slab_gap_eV": 3.927, "highest_filled_state_shares": {"O": 0.87, "Si": 0.0, "Hf": 0.02, "Bi": 0.09, "Al": 0.02}, "lowest_empty_state_shares": {"O": 0.44, "Si": 0.0, "Hf": 0.1, "Bi": 0.45, "Al": 0.0}, "threshold_shift_V": -1.208, "largest_force_left_eV_per_angstrom": 0.052, "dopants": {"Al": {"effective_coordination_number": 4.76, "oxygen_bond_angstrom": 1.856, "share_of_its_oxygens_on_Si": 0.07, "share_of_its_oxygens_on_Hf": 0.87}, "Bi": {"effective_coordination_number": 4.05, "oxygen_bond_angstrom": 2.246, "share_of_its_oxygens_on_Si": 0.0, "share_of_its_oxygens_on_Hf": 1.0}}, "Si_O_Si_bridges": 45, "oxygens_on_one_Si": 6, "O_O_bonds": 0}, "structure_from_the_learned_potentials": {"cell_angstrom": [10.5, 10.5, 29.0], "elements": "O O Si O O Si O O O O Si Si O Si O O Si Si Si O Si O O O Si Si O O O O Si Si O O O O Si O O O O O Si O Si Si O Si O O O O Si O O O O O O O O Si O Si Si Si O O Si O O O O O Hf O O O O O O Hf Hf Hf Hf O Hf Hf O O O O O O O Hf O Hf O O O O O O Hf O Hf Hf O O Hf O Hf O O O O O Hf Hf Hf O O Hf O O O Hf O O O Hf Hf O O Hf O O O O Hf Hf O O O O O O Bi O O Al O O Bi O Al Bi O O O Al Al Bi", "tags": "10011100110111100111001010010100011010000001010000110001011001111111010121122121211112211111222221211221122211222122111111112222111221221211222211111111111111111111", "positions_angstrom": [[1.361, 4.754, 16.732], [4.109, 6.675, 7.413], [1.584, 4.051, 7.937], [9.138, 9.66, 12.22], [6.448, 5.837, 11.559], [1.557, 4.171, 11.113], [2.352, 7.379, 5.66], [8.678, 5.124, 7.554], [3.479, 2.036, 9.889], [8.794, 3.508, 9.647], [1.629, 8.667, 6.381], [6.314, 5.621, 13.205], [3.649, 0.938, 14.805], [1.486, 8.949, 9.529], [6.856, 0.36, 12.096], [1.655, 8.47, 8.007], [7.398, 9.168, 8.47], [4.369, 8.095, 13.687], [9.278, 10.078, 10.658], [4.604, 1.631, 12.26], [3.836, 0.393, 6.238], [2.869, 3.189, 7.469], [7.734, 5.36, 13.958], [0.127, 3.354, 7.772], [2.773, 6.743, 11.433], [7.943, 5.652, 6.19], [7.91, 9.407, 5.37], [10.473, 9.259, 9.964], [6.96, 10.434, 7.549], [2.31, 10.309, 9.712], [5.672, 6.67, 7.833], [6.789, 10.482, 5.929], [5.194, 10.15, 5.688], [9.519, 1.18, 10.597], [4.75, 9.407, 12.793], [5.534, 3.272, 6.595], [8.017, 10.383, 13.158], [0.074, 8.82, 5.893], [6.182, 8.06, 8.529], [6.534, 6.389, 6.502], [7.602, 4.289, 5.317], [2.514, 9.981, 5.986], [3.943, 3.288, 6.239], [4.892, 10.402, 10.327], [9.007, 8.393, 6.095], [5.286, 0.129, 11.902], [3.984, 0.674, 7.844], [2.973, 6.073, 6.407], [8.116, 2.613, 7.22], [3.692, 1.853, 5.484], [0.213, 3.381, 11.49], [1.761, 4.3, 9.53], [9.042, 3.619, 8.068], [3.614, 4.779, 5.585], [7.008, 1.477, 5.284], [4.028, 6.067, 10.645], [8.846, 6.849, 5.543], [1.573, 5.671, 11.729], [6.318, 0.83, 18.881], [8.65, 8.45, 7.694], [5.913, 5.393, 8.801], [3.698, 0.532, 9.401], [8.219, 3.014, 12.131], [9.291, 2.742, 10.983], [4.087, 2.755, 11.164], [5.453, 5.294, 10.396], [5.57, 6.984, 13.775], [5.256, 3.712, 10.655], [7.038, 2.917, 6.054], [7.908, 9.65, 9.899], [1.665, 5.462, 7.158], [7.977, 6.431, 17.728], [0.461, 6.071, 23.709], [9.586, 4.235, 18.072], [2.433, 4.178, 19.706], [8.101, 7.812, 21.701], [5.381, 0.817, 21.896], [2.739, 3.819, 14.789], [8.146, 2.56, 23.655], [4.077, 9.636, 20.038], [0.456, 2.571, 23.715], [7.304, 0.344, 15.826], [2.69, 7.827, 19.468], [0.064, 6.076, 17.953], [5.072, 2.521, 18.241], [0.454, 9.574, 23.716], [6.854, 4.311, 23.282], [8.163, 7.702, 19.56], [8.904, 9.568, 20.136], [10.004, 0.638, 18.324], [3.767, 0.772, 17.942], [4.01, 6.25, 20.017], [8.101, 4.309, 21.697], [8.146, 9.557, 23.661], [5.38, 4.316, 21.892], [1.603, 7.822, 23.287], [0.131, 0.819, 21.899], [2.587, 0.779, 19.615], [2.851, 7.828, 21.7], [4.042, 2.489, 20.051], [7.308, 9.456, 14.262], [8.101, 0.808, 21.703], [5.38, 7.82, 21.894], [8.926, 2.588, 20.081], [4.398, 2.647, 14.436], [0.129, 7.821, 21.9], [4.265, 2.567, 22.182], [6.852, 7.812, 23.285], [4.663, 3.171, 16.347], [6.879, 6.067, 20.052], [1.601, 0.821, 23.29], [8.15, 6.056, 23.656], [9.517, 2.566, 22.184], [6.47, 3.846, 18.636], [5.704, 2.565, 23.709], [2.897, 9.573, 23.66], [1.5, 5.935, 19.452], [1.484, 2.472, 19.395], [8.148, 4.451, 19.56], [0.313, 9.466, 17.557], [7.836, 3.176, 14.028], [8.613, 1.097, 14.066], [4.02, 8.325, 17.926], [8.281, 0.821, 19.454], [2.852, 4.32, 21.696], [2.902, 6.072, 23.651], [2.899, 2.575, 23.658], [9.519, 6.066, 22.183], [9.902, 7.914, 18.454], [9.426, 6.003, 20.047], [3.794, 6.07, 16.193], [9.515, 9.568, 22.187], [6.85, 0.812, 23.287], [9.622, 3.574, 14.971], [5.708, 6.065, 23.706], [4.269, 6.068, 22.178], [1.681, 7.542, 17.516], [0.131, 4.316, 21.898], [6.486, 8.511, 18.811], [8.867, 9.444, 16.472], [1.606, 4.319, 23.285], [4.264, 9.569, 22.185], [5.704, 9.565, 23.713], [2.852, 0.826, 21.703], [10.138, 6.587, 15.901], [1.9, 9.995, 16.504], [5.641, 4.156, 13.491], [2.839, 3.487, 11.871], [5.577, 6.228, 18.404], [8.155, 1.822, 16.923], [3.167, 7.345, 12.873], [3.211, 4.455, 16.429], [2.138, 7.855, 10.488], [6.376, 1.932, 14.743], [8.198, 7.402, 15.792], [1.521, 9.575, 19.36], [3.162, 7.618, 16.517], [10.184, 2.498, 16.981], [3.633, 4.179, 18.185], [3.775, 8.6, 15.134], [5.533, 10.174, 16.605], [5.241, 9.766, 18.477], [3.635, 10.391, 16.159], [0.721, 4.99, 14.681]]}, "structure_after_r2SCAN": {"cell_angstrom": [10.5, 10.5, 29.0], "elements": "O O Si O O Si O O O O Si Si O Si O O Si Si Si O Si O O O Si Si O O O O Si Si O O O O Si O O O O O Si O Si Si O Si O O O O Si O O O O O O O O Si O Si Si Si O O Si O O O O O Hf O O O O O O Hf Hf Hf Hf O Hf Hf O O O O O O O Hf O Hf O O O O O O Hf O Hf Hf O O Hf O Hf O O O O O Hf Hf Hf O O Hf O O O Hf O O O Hf Hf O O Hf O O O O Hf Hf O O O O O O Bi O O Al O O Bi O Al Bi O O O Al Al Bi", "tags": "10011100110111100111001010010100011010000001010000110001011001111111010121122121211112211111222221211221122211222122111111112222111221221211222211111111111111111111", "positions_angstrom": [[1.195, 4.7, 16.763], [4.109, 6.675, 7.413], [1.584, 4.051, 7.937], [9.121, 9.706, 12.245], [6.46, 5.841, 11.513], [1.564, 4.177, 11.112], [2.352, 7.379, 5.66], [8.678, 5.124, 7.554], [3.454, 2.041, 9.887], [8.796, 3.515, 9.644], [1.629, 8.667, 6.381], [6.324, 5.639, 13.152], [3.578, 1.015, 14.797], [1.487, 8.947, 9.535], [6.86, 0.414, 12.103], [1.655, 8.47, 8.007], [7.398, 9.168, 8.47], [4.402, 8.114, 13.649], [9.277, 10.086, 10.673], [4.602, 1.638, 12.25], [3.836, 0.393, 6.238], [2.869, 3.189, 7.469], [7.748, 5.386, 13.891], [0.127, 3.354, 7.772], [2.773, 6.742, 11.432], [7.943, 5.652, 6.19], [7.91, 9.407, 5.37], [10.48, 9.26, 9.992], [6.96, 10.434, 7.549], [2.323, 10.299, 9.714], [5.672, 6.67, 7.833], [6.789, 10.482, 5.929], [5.194, 10.15, 5.688], [9.531, 1.184, 10.568], [4.774, 9.406, 12.718], [5.534, 3.272, 6.595], [7.986, 10.409, 13.185], [0.074, 8.82, 5.893], [6.182, 8.06, 8.529], [6.534, 6.389, 6.502], [7.602, 4.289, 5.317], [2.514, 9.981, 5.986], [3.943, 3.288, 6.239], [4.926, 10.44, 10.294], [9.007, 8.393, 6.095], [5.298, 0.155, 11.874], [3.984, 0.674, 7.844], [2.973, 6.073, 6.407], [8.116, 2.613, 7.22], [3.692, 1.853, 5.484], [0.226, 3.373, 11.478], [1.767, 4.308, 9.527], [9.042, 3.619, 8.068], [3.614, 4.779, 5.585], [7.008, 1.477, 5.284], [4.017, 6.047, 10.639], [8.846, 6.849, 5.543], [1.571, 5.673, 11.733], [6.131, 0.853, 18.9], [8.65, 8.45, 7.694], [5.913, 5.393, 8.801], [3.698, 0.542, 9.4], [8.234, 2.997, 12.126], [9.301, 2.742, 10.974], [4.084, 2.753, 11.155], [5.443, 5.283, 10.384], [5.597, 6.994, 13.727], [5.257, 3.701, 10.641], [7.038, 2.917, 6.054], [7.914, 9.645, 9.9], [1.665, 5.462, 7.158], [7.926, 6.447, 17.69], [0.296, 6.113, 23.651], [9.431, 4.238, 18.059], [2.324, 4.217, 19.637], [7.937, 7.854, 21.642], [5.216, 0.859, 21.837], [2.622, 3.85, 14.767], [7.981, 2.602, 23.597], [3.952, 9.708, 19.984], [0.291, 2.613, 23.656], [7.242, 0.382, 15.854], [2.551, 7.824, 19.435], [-0.105, 6.093, 17.988], [4.917, 2.54, 18.196], [0.289, 9.616, 23.657], [6.689, 4.354, 23.224], [8.006, 7.754, 19.52], [8.704, 9.628, 20.052], [10.099, 0.602, 18.318], [3.566, 0.806, 17.845], [3.886, 6.272, 19.949], [7.937, 4.352, 21.639], [7.981, 9.599, 23.603], [5.216, 4.359, 21.834], [1.439, 7.864, 23.228], [-0.034, 0.861, 21.84], [2.424, 0.806, 19.552], [2.687, 7.87, 21.641], [3.865, 2.534, 19.981], [7.242, 9.488, 14.273], [7.937, 0.851, 21.644], [5.216, 7.862, 21.836], [8.806, 2.612, 20.016], [4.318, 2.732, 14.446], [-0.036, 7.864, 21.841], [4.101, 2.61, 22.123], [6.687, 7.854, 23.227], [4.563, 3.3, 16.315], [6.698, 6.103, 19.962], [1.437, 0.864, 23.231], [7.986, 6.098, 23.597], [9.352, 2.608, 22.126], [6.344, 3.805, 18.59], [5.54, 2.607, 23.651], [2.732, 9.615, 23.602], [1.337, 5.934, 19.483], [1.355, 2.538, 19.219], [7.97, 4.469, 19.521], [0.24, 9.396, 17.504], [7.782, 3.215, 14.011], [8.55, 1.12, 14.121], [3.886, 8.329, 17.901], [8.162, 0.881, 19.307], [2.688, 4.362, 21.638], [2.737, 6.114, 23.592], [2.734, 2.617, 23.6], [9.354, 6.108, 22.125], [9.766, 7.969, 18.456], [9.253, 6.041, 19.99], [3.381, 6.236, 16.041], [9.35, 9.611, 22.129], [6.686, 0.854, 23.228], [9.475, 3.581, 15.058], [5.544, 6.108, 23.648], [4.104, 6.111, 22.12], [1.509, 7.509, 17.597], [-0.034, 4.359, 21.84], [6.34, 8.513, 18.703], [8.838, 9.445, 16.432], [1.442, 4.361, 23.226], [4.1, 9.611, 22.127], [5.539, 9.607, 23.655], [2.687, 0.868, 21.645], [10.064, 6.644, 15.905], [1.988, 9.6, 16.367], [5.63, 4.186, 13.465], [2.849, 3.496, 11.868], [5.402, 6.318, 18.324], [8.1, 1.64, 17.205], [3.186, 7.365, 12.853], [3.062, 4.572, 16.385], [2.139, 7.838, 10.468], [6.347, 2.02, 14.862], [8.109, 7.421, 15.777], [1.434, 9.571, 19.31], [2.882, 7.85, 16.438], [10.18, 2.515, 17.094], [3.536, 4.29, 18.127], [3.899, 8.662, 15.082], [5.465, 10.242, 16.608], [5.099, 9.797, 18.469], [3.64, 10.37, 16.061], [0.579, 5.0, 14.712]]}, "run_times": ["melt and quench of 2 cells with the learned potential PET-MAD, 64 runs (164 atoms): 3,528 to 5,524 s each on 4 vCPUs (AMD EPYC).", "r²SCAN relaxation, 128 runs (164 atoms): 132 to 892 s each on 16 vCPUs (AMD EPYC, Intel Xeon).", "HSE06 single point, 4 runs (164 atoms): 434 to 742 s each on 16 vCPUs (AMD EPYC, Intel Xeon)."]}